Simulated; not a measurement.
{"formula": "Y7Rh3", "space_group": "P6_3mc", "property": "dilute substitutional solute", "of": {"solute": "Sc"}, "method": {"name": "r²SCAN supercell, relaxed in a fixed cell and corrected for its strain", "program": "dft", "known_error": "In pure non-magnetic metals, plain r²SCAN missed 22 measured heats of solution by 0.13 eV on average and up to 0.5, 32 changes of volume by 0.6 Å³ and up to 3.8, with transition metals' the worst, and 18 bindings with a vacancy by 0.07 eV and up to 0.2, and all three heats at saturation were 0.3 to 0.7 eV too high; no compound was checked; no magnet was checked in this functional."}, "notes": ["One atom of Sc took the place of one of Y or Rh in a ferromagnetic supercell of 60 atoms that repeats every 9.8 Å, and the atoms were relaxed in the fixed cell. Each of four unlike sites was calculated.", "An element's sites are numbered in the order in which the structure lists them.", "The remaining notes are on the crystal's structure and ground state.", "A real form can lie above another if it is made at high pressure or temperature. DFT can also misrank two forms, as r²SCAN puts rutile above anatase, and hcp Co above bcc."], "caution": "The crystal's structure or ground state is in some doubt; see the notes after the results.", "values": {"replaces": "Y", "site": ["Y", "2b", "1/3", "2/3", 0], "heat_of_solution_from_its_element_eV": -0.14, "chemical_potential_of_the_replaced_atom_for_that_heat_from_its_element_eV": -0.11, "heat_of_solution_at_saturation_eV": 0.22, "change_of_volume_Å3_per_solute_atom": -7.0}, "structure": {"cell": {"a": 9.823, "c": 6.229}, "sites": [["Y", "2b", "1/3", "2/3", 0], ["Y", "6c", 0.1246, 0.8754, 0.2037], ["Y", "6c", 0.4582, 0.5418, 0.5208], ["Rh", "6c", 0.1892, 0.8108, 0.7798]], "relaxed_in": "r²SCAN", "starting_structure": "a calculated one from the Materials Project"}, "ground_state": {"method": "r²SCAN", "program": "dft", "energy_above_hull_meV_per_atom": 6, "magnetic_order": "ferromagnetic"}, "notes_on_the_results": {"notes": ["Its heat of solution on Y1 is −0.14 eV, counted from hcp Sc (space group P6_3/mmc, ferromagnetic in r²SCAN, unlike the real metal; the moments lower that metal by about 40 meV per Sc atom), so dissolving it gives off heat. That is for the growth of the host that favours the solute most, with a chemical potential, counted from the element at 0 K, of −0.11 eV for Y, in equilibrium with solid Y₅Rh₂ (structure by analogy) and solid Y₅Rh₃ (structure by analogy). The heat would be −0.08 eV on Y3, 0.07 eV on Y2 and 1.53 eV on Rh, in the growth that favours each. At saturation the heat on Y1 is 0.22 eV, with chemical potentials, counted from the elements at 0 K, of −0.36 eV for Sc and −0.11 eV for Y, in equilibrium with solid Y₅Rh₂ (structure by analogy), solid Y₅Rh₃ (structure by analogy) and solid ScRh from the Materials Project. That heat depends on how stable solid Y₅Rh₂ and solid Y₅Rh₃ really are, for which only a predicted structure was used. The higher the heat at saturation, the less dissolves.", "With the Sc on Y1, relaxing moves the nearest atoms: 3 Rh by 0.10 Å inwards. The Sc ends 0.05 Å off the site, and as nearest neighbours has 3 Rh at 2.69 Å. By the cell's stress and the host's bulk modulus, each atom of Sc would shrink the crystal by 7.0 Å³, or 27% of a mean atom's volume. The Sc has next to no moment. It changes the crystal's net moment by −0.35 μB.", "On Y3 the Sc would change the volume by −6.1 Å³, and has 2 Rh at 2.65 Å. On Y2 it would change the volume by −6.8 Å³, and has 3 Rh at 2.67 to 2.77 Å. On Rh it would change the volume by +13.3 Å³, and has 8 Y at 3.00 to 3.37 Å.", "No site between the atoms was calculated. Each cell was relaxed again after the Sc had been pushed 0.3 Å off its place, so that no symmetry could hold it. That gained no more than 0.02 eV. A lower form may still have been missed. Zero-point motion and the entropy of vibrations are left out.", "The remaining notes are on the crystal's structure and ground state.", "The crystal lies 6 meV per atom above another structure of this formula, one built by analogy with a form of Pr₇Ru₃, in space group Pnma.", "DFT often gives a metal weak moments that the real one lacks, so this one's may not be real."]}, "run_times": {"this_property": ["Choice of a supercell: 3 s on 16 vCPUs (AMD EPYC).", "r²SCAN single point, 15 runs (spin-polarised): from 92 s (20 atoms, 324 k-points) to 18 min (60 atoms, 18 k-points) on 16 vCPUs (AMD EPYC), summing to 1.7 h.", "r²SCAN relaxation in a fixed cell, 12 runs (60 atoms, 18 k-points, spin-polarised): from 2.9 min (4 steps) to 13 min (13 steps) on 16 vCPUs (AMD EPYC), summing to 87 min.", "Together these used 51 vCPU-hours.", "Its runs, timed or not, include those on the perfect crystal, but not any shared ones behind its elements' energies and its competing phases."]}}